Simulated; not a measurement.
{"formula": "YNiGe", "space_group": "Pnma", "property": "optical response and colour of a metal", "method": {"name": "r²SCAN", "program": "dft", "known_error": "In our tests on 21 metals, its reflectance near 633 nm missed the measured one by 4 percentage points in the median, but by 19 to 28 in copper, TiN and AuAl₂, and in an earlier test by 38 in VN."}, "notes": ["The spectrum is that of independent particles, without local fields or spin–orbit coupling. The free electrons' damping isn't calculated, but taken as 0.1 eV. The transitions between bands are smeared by 0.1 eV, and their lifetimes, which would smooth peaks and dips, are left out.", "A reflectance is a flat surface's at normal incidence, and the colour is that of its mirror reflection in daylight. They and ε are means over polarisations. The film is free-standing and has that mean ε, and the sunlight is AM1.5G. The sphere is far smaller than the wavelength, and a value for a range is a mean over photon energy.", "The lowest plasmon is taken as the first energy at which ε₁ rises through zero with an ε₂ under 2, or under 5 if that zero is sharp. The strongest peak of energy loss can lie far higher. Over 8 eV ε₁ often grazes zero, so the plasmon can be many eV wide, and another zero could have counted. Its energy hasn't been tested against measurement."], "caution": "The crystal's structure or ground state is in some doubt; see the notes after the results.", "structure": {"cell": {"a": 6.933, "b": 4.208, "c": 7.252}, "sites": [["Y", "4c", 0.0076, 0.25, 0.2074], ["Ni", "4c", 0.3089, 0.25, 0.9191], ["Ge", "4c", 0.1978, 0.25, 0.5888]], "relaxed_in": "r²SCAN", "starting_structure": "a calculated one from the Materials Project"}, "values": {"unscreened_plasma_energy_of_free_electrons_eV": 3.58, "least_unscreened_plasma_energy_over_polarisations_eV": 3.14, "polarisation_of_plasmon_and_onset": "along b", "lowest_plasmon_eV": 15.8, "interband_onset_eV": null, "reflectance_percent": {"450 nm": 40, "550 nm": 43, "633 nm": 46, "650 nm": 47}, "permittivity_at_633_nm": {"ε1": 3.0, "ε2": 15}, "interband_ε2": {"0.5 eV": 36, "0.75 eV": 17, "1 eV": 13, "1.25 eV": 18, "1.5 eV": 17, "2 eV": 15, "3 eV": 12, "5 eV": 9.0}, "colour_CIELAB": {"L*": 72, "a*": 2, "b*": 3, "C*": 4}, "sunlight_absorbed_by_an_opaque_piece_percent": 52, "daylight_through_a_10_nm_film_percent": 33, "width_of_hyperbolic_range_eV": 0.0, "absorption_of_a_small_sphere_in_water_um2_per_um3": {"400 to 700 nm": 15, "700 to 1350 nm": 7.3}, "mean_interband_ε2_from_800_to_2500_nm": 18}, "ground_state": {"method": "r²SCAN", "program": "dft", "energy_above_hull_meV_per_atom": 0, "magnetic_order": "none"}, "notes_on_the_results": {"notes": ["The free electrons' plasma energy is 3.58 eV (3.1 along a, 4.3 along b and 3.2 along c). The plasmon is given for light polarised along b, where the crystal conducts best. That polarisation's ε₁ first rises through zero at 1.25 eV, but with an ε₂ of 10 that is too damped to count as a plasmon. The lowest zero that is sharp, or has little loss, is the plasmon at 15.80 eV.", "Up to 8 eV, the mean ε₂ of the transitions between bands has a local peak of 18 at 1.4 eV. For light polarised along b, the ε₂ of the transitions between bands is already over 1 at 0.3 eV, the lowest energy that is looked at, so no onset is given. A clear window, in which it stays under 1 just above the plasmon, is looked for only where the plasmon lies under 5 eV.", "At 633 nm, by axis, ε is −1.7 + 15i along a, 4.1 + 11i along b and 6.7 + 18i along c. Depending on the polarisation, it reflects 52% along a, 39% along b and 48% along c, a contrast of 12 points by the unrounded values.", "The absorption of a small sphere of it in water has no strong, clear peak between 0.5 and 5 eV, but rises to 51 μm² per μm³ by 5 eV. The sphere's plasmon needs ε₁ near −3.5 and a small ε₂.", "From 4.52 eV to 5.67 eV, ε₁ is negative for one polarisation and positive for another, and that is the widest of several such stretches. But to count as hyperbolic it has to be larger in size than ε₂ in both, and no such range is 0.05 eV wide. Within that stretch it comes nearest at 4.84 eV, where ε is −1.4 + 9.1i along a, 1.5 + 9.7i along b and 0.08 + 9.1i along c.", "The remaining notes are on the crystal's structure and ground state.", "Learned potentials relaxed some other structures of this formula and put them higher, and DFT didn't calculate them, so one may still be lower."]}, "run_times": {"this_property": ["r²SCAN single point with independent-particle optics (12 atoms, 300 k-points, 103 empty bands): 41 min on 4 vCPUs (AMD EPYC)."]}}